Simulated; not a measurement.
{"formula": "AlPSe4", "space_group": "P-42c", "property": "electric field gradients and quadrupole couplings", "method": {"name": "r²SCAN+rVV10", "program": "dft", "known_error": "In our tests on 74 crystals, 83 quadrupole couplings of various elements lay typically 10% from the measured ones, and within 25% four times in five, though small ones can be far off."}, "notes": ["The gradients are for atoms at rest. Vzz is the tensor's principal value of largest size. A coupling is the size of eQVzz/h, for the isotope's tabulated quadrupole moment Q (Stone, IAEA, INDC(NDS)-0833, 2021).", "The remaining notes are on the crystal's structure and ground state.", "The gap in r²SCAN+rVV10 is typically 20 to 30% too narrow, by our tests."], "values": {"sites": {"Al": {"Vzz_1e21_V_per_m2": -0.92, "asymmetry": 0.05, "Vzz_axis": "at right angles to c", "isotope": "27Al", "quadrupole_coupling_size_MHz": 3.25, "highest_NQR_line_MHz": 0.975}, "P": {"Vzz_1e21_V_per_m2": 0.47, "asymmetry": 0.73}, "Se": {"Vzz_1e21_V_per_m2": 44.7, "asymmetry": 0.48}}}, "structure": {"cell": {"a": 6.046, "c": 9.042}, "sites": [["Al", "2a", 0, 0, 0.25], ["P", "2b", 0.5, 0, 0.25], ["Se", "8n", 0.2048, 0.271, 0.6134]], "relaxed_in": "r²SCAN+rVV10", "starting_structure": "a guess, made by putting other elements into another crystal's structure, and relaxing or resizing it with learned potentials"}, "ground_state": {"method": "r²SCAN+rVV10", "program": "dft", "energy_above_hull_meV_per_atom": 0, "magnetic_order": "none"}, "notes_on_the_results": {"notes": ["Among the atoms of Al, Vzz lies along 2 different directions.", "By Löwdin's projections, Al's p orbital along the axis of Vzz holds 0.54 electrons, and the two across it 0.56 each on average. These counts move charge from anions to cations, so they compare only between sites with like neighbours, and to about 0.03 electron. In our tests an imbalance of under 0.2 electron followed the gradient poorly."]}, "run_times": {"this_property": ["r²SCAN+rVV10 single point with electric field gradients (12 atoms, 108 k-points): 16 s on 4 vCPUs (AMD EPYC).", "r²SCAN+rVV10 single point (12 atoms, 108 k-points): 26 s on 4 vCPUs (AMD EPYC).", "Together these used 2.8 vCPU-minutes."]}}